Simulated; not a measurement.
{"formula": "Ca4Ti3O10", "space_group": "Pbca", "property": "surface energy and band edges", "of": {"face": "(1 0 0)", "termination": "3 O, with 2 O at 0.76 Å beneath it as cut"}, "method": {"name": "r²SCAN on a slab, with HSE06 for the band edges that are marked so", "program": "dft", "known_error": "In our tests on ten faces, ionisation energies were on average 0.4 eV off in HSE06 and 0.8 in r²SCAN, and up to 1.1 and 1.7 too low (MgO), and seven faces' affinities 0.3 and 0.4 eV off on average, and up to 0.9 and 1.2; the surface energy is untested."}, "notes": ["The band edges are the crystal's own, and leave out the face's states in the gap.", "The slab is bare and stoichiometric. A learned potential (PET-OMat) chose its cut and starting positions, from which r²SCAN relaxed it, with its middle held. A reconstruction may have been missed.", "The remaining notes are on the crystal's structure and ground state.", "The gap in r²SCAN is typically 20 to 30% too narrow, by our tests."], "values": {"surface_energy_J_per_m2": 1.07, "ionisation_energy_eV": 6.42, "electron_affinity_eV": 3.56, "ionisation_energy_hse06_eV": 7.15, "electron_affinity_hse06_eV": 3.12, "gap_at_face_eV": 2.72, "filled_surface_states_above_valence_top_eV": 0.15, "tensile_surface_stress_averaged_over_directions_N_per_m": 1.1, "outer_atoms_move_out_from_slab_middle_A": {"O": -0.2}}, "structure": {"cell": {"a": 5.392, "b": 5.453, "c": 27.007}, "sites": [["Ca", "8c", 0.0056, 0.0391, 0.4304], ["Ca", "8c", 0.0073, 0.5408, 0.7949], ["Ti", "4a", 0, 0, 0], ["Ti", "8c", 0.0005, 0.0082, 0.8578], ["O", "8c", 0.0644, 0.5193, 0.2877], ["O", "8c", 0.0736, 0.5175, 0.5704], ["O", "8c", 0.2104, 0.7125, 0.1512], ["O", "8c", 0.2107, 0.7081, 0.8692], ["O", "8c", 0.2093, 0.7095, 0.9891]], "relaxed_in": "r²SCAN", "starting_structure": "a calculated one from the Materials Project", "slab": {"atoms": 204, "thickness_A": 16.2, "surface_cell": {"a": 5.45, "b": 27.01, "gamma": 90.0}}}, "ground_state": {"method": "r²SCAN", "program": "dft", "energy_above_hull_meV_per_atom": 7, "magnetic_order": "none"}, "notes_on_the_results": {"notes": ["The cut breaks 13.6 Ca–O (2.34 to 2.64 Å) and 8.1 Ti–O (1.93 to 1.99 Å) bonds per nm², besides 8.1 Ca–O (3.08 to 3.11 Å) contacts, for the two new faces together."]}, "run_times": {"this_property": ["The learned potential PET-OMat, first guess at the structure, which DFT may not use (68 atoms): 16 s on 4 vCPUs (AMD EPYC).", "The learned potential PET-OMat, screening and relaxations of candidate slabs, 6 runs: from 7 s (at most 128 atoms) to 6.2 min (at most 200 atoms, 4 faces) on 16 vCPUs, summing to 16 min.", "r²SCAN relaxation in a fixed cell, 6 runs (cell with vacuum): from 30 s (68 atoms, 9 k-points, 7 steps) to 2.0 min (204 atoms, 3 k-points, 7 steps) on 16 vCPUs (AMD EPYC), summing to 8.2 min.", "r²SCAN single point, 12 runs: from 14 s (68 atoms, 16 k-points) to 2.1 min (204 atoms, 4 k-points, cell with vacuum) on 16 vCPUs (AMD EPYC), summing to 10 min.", "r²SCAN single point with band energies, 4 runs: from 15 s (68 atoms, 18 k-points, bands at 1 k-point) to 5.9 min (204 atoms, 4 k-points, bands at 13 k-points, cell with vacuum) on 16 vCPUs (AMD EPYC), summing to 15 min.", "HSE06 single point with band energies (68 atoms, 12 k-points, bands at 2 k-points): 69 s on 32 vCPUs (AMD EPYC).", "HSE06 single point, 3 runs (cell with vacuum): from 1.9 min (68 atoms, 9 k-points) to 6.2 min (136 atoms, 3 k-points) on 16 vCPUs (AMD EPYC), summing to 13 min.", "Together these used 18 vCPU-hours.", "These runs were for 3 cuts of its faces together."]}}